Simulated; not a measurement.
{"formula": "BaMgAg2", "space_group": "Pmmn", "property": "optical response and colour of a metal", "method": {"name": "r²SCAN", "program": "dft", "known_error": "In our tests on 21 metals, its reflectance near 633 nm missed the measured one by 4 percentage points in the median, but by 19 to 28 in copper, TiN and AuAl₂, and in an earlier test by 38 in VN."}, "notes": ["The spectrum is that of independent particles, without local fields or spin–orbit coupling. The free electrons' damping isn't calculated, but taken as 0.1 eV. The transitions between bands are smeared by 0.1 eV, and their lifetimes, which would smooth peaks and dips, are left out.", "A reflectance is a flat surface's at normal incidence, and the colour is that of its mirror reflection in daylight. They and ε are means over polarisations. The film is free-standing and has that mean ε, and the sunlight is AM1.5G. The sphere is far smaller than the wavelength, and a value for a range is a mean over photon energy.", "r²SCAN puts the filled d bands of Ag too high, so any transitions from them begin too low, in a true metal by some tenths of an eV.", "The lowest plasmon is taken as the first energy at which ε₁ rises through zero with an ε₂ under 2, or under 5 if that zero is sharp. The strongest peak of energy loss can lie far higher."], "caution": "The crystal's structure or ground state is in some doubt; see the notes after the results.", "values": {"unscreened_plasma_energy_of_free_electrons_eV": 4.22, "least_unscreened_plasma_energy_over_polarisations_eV": 2.2, "polarisation_of_plasmon_and_onset": "along a", "lowest_plasmon_eV": 7.78, "interband_onset_eV": null, "reflectance_percent": {"450 nm": 62, "550 nm": 68, "633 nm": 70, "650 nm": 71}, "permittivity_at_633_nm": {"ε1": -9.9, "ε2": 9.7}, "interband_ε2": {"0.5 eV": 39, "0.75 eV": 26, "1 eV": 27, "1.25 eV": 21, "1.5 eV": 18, "2 eV": 9.0, "3 eV": 4.4, "5 eV": 3.1}, "plasmonic_quality_−ε1/ε2_at_633_nm": 1.0, "colour_CIELAB": {"L*": 86, "a*": 1, "b*": 5, "C*": 5}, "sunlight_absorbed_by_an_opaque_piece_percent": 31, "daylight_through_a_10_nm_film_percent": 44, "width_of_hyperbolic_range_eV": 0.0, "absorption_of_a_small_sphere_in_water_um2_per_um3": {"400 to 700 nm": 42, "700 to 1350 nm": 4.6}, "mean_interband_ε2_from_800_to_2500_nm": 25}, "structure": {"origin_choice": 2, "cell": {"a": 4.849, "b": 7.57, "c": 6.271}, "sites": [["Ba", "2a", 0.25, 0.25, 0.1389], ["Mg", "2b", 0.25, 0.75, 0.3663], ["Ag", "4e", 0.25, 0.0568, 0.6222]], "relaxed_in": "r²SCAN", "starting_structure": "a calculated one from the Alexandria database"}, "ground_state": {"method": "r²SCAN", "program": "dft", "energy_above_hull_meV_per_atom": 26, "magnetic_order": "none"}, "notes_on_the_results": {"notes": ["The free electrons' plasma energy is 4.22 eV (5.2 along a, 4.7 along b and 2.2 along c). The plasmon is given for light polarised along a, where the crystal conducts best. That polarisation's ε₁ first rises through zero at 4.40 eV, but with an ε₂ of 2.2 that is too damped to count as a plasmon. With such a loss a zero counts only if its width is under a fifth of its energy, and this one's width is 1.16 eV. The lowest zero that is sharp, or has little loss, is the plasmon at 7.78 eV. By axis, the lowest plasmons are: 7.78 eV (a zero at 4.40 eV is too damped) along a, 7.72 eV (a zero at 4.39 eV is too damped) along b and none under 8 eV (a zero at 0.54 eV is too damped) along c.", "Up to 8 eV, the mean ε₂ of the transitions between bands has a local peak of 3.5 at 5.6 eV. For light polarised along a, the ε₂ of the transitions between bands is already over 1 at 0.3 eV, the lowest energy that is looked at, so no onset is given. A clear window, in which it stays under 1 just above the plasmon, is looked for only where the plasmon lies under 5 eV.", "At 633 nm, by axis, ε is −13 + 6.7i along a, −12 + 7.8i along b and −5.7 + 15i along c. Depending on the polarisation, it reflects 79% along a, 74% along b and 58% along c, a contrast of 21 points.", "Between 0.5 and 5 eV, a small sphere of it in water absorbs with its most prominent peak at 3.08 eV, where its cross-section for each volume is 100 μm² per μm³ and ε is −3.2 + 2.1i for the polarisation that absorbs most. The sphere's plasmon needs ε₁ near −3.5 and a small ε₂.", "From 0.55 eV to 1.50 eV, ε₁ is negative for one polarisation and positive for another, and that is the widest of several such stretches. But to count as hyperbolic it has to be larger in size than ε₂ in both, and no such range is 0.05 eV wide. Within that stretch it comes nearest at 0.84 eV, where ε is −36 + 30i along a, −43 + 30i along b and 14 + 22i along c.", "The remaining notes are on the crystal's structure and ground state.", "Another structure of this formula, one from Alexandria in space group R-3m, lies 21 meV per atom below the crystal."]}, "run_times": {"this_property": ["r²SCAN single point with independent-particle optics (8 atoms, 280 k-points, 140-point k-mesh for the optics, 133 bands, k·p interpolation between the k-points): 77 s on 4 vCPUs (AMD EPYC)."]}}